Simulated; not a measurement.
{"formula": "CrOBr", "space_group": "Pmmn", "property": "relaxed structure and formation energy", "method": {"name": "r²SCAN+U+rVV10 (U = 1 eV on Cr)", "program": "dft", "known_error": "On oxides and halides with a U in our tests, it missed measured formation enthalpies by 0.03 eV per atom and volumes by 2% on average. Its competing phases and elements may have used any of our builds. Put on one zero, their energies agreed within 0.13 meV per atom in nine of ten, but about one magnetic run in fifty ended in another state."}, "notes": ["A learned potential took the relaxation's first steps, and DFT finished it. No distortion of lower symmetry was looked for, except any that an order of spins or orbitals brings, so the crystal may be unstable against one.", "The hull is built from a list of measured and predicted phases of these elements, in the same method. Most of those were relaxed by a learned potential and then loosely by DFT, which in a few left the potential's cell as it was.", "The energies of the metals with a U, and of O₂, F₂ and Cl₂, each have a shift that is fitted to measured formation enthalpies.", "The formation energy is relative to Cr's fitted energy, O₂'s fitted energy and solid Br₂.", "Our list of phases has no other structure of this formula, so none was compared.", "In our tests on oxides, the gap in r²SCAN with a U missed measured ones by 0.5 eV on average, and was about as often too wide as too narrow.", "r²SCAN+U+rVV10 can choose the wrong magnetic order, or give one to a crystal that really has none."], "caution": "Some of these results are doubtful; see the notes after them.", "structure": {"origin_choice": 2, "cell": {"a": 3.29, "b": 3.858, "c": 8.224}, "sites": [["Cr", "2a", 0.25, 0.25, 0.1003], ["O", "2b", 0.25, 0.75, 0.0486], ["Br", "2b", 0.25, 0.75, 0.6755]], "relaxed_in": "r²SCAN+U+rVV10 (U = 1 eV on Cr)", "before_relaxation": {"source": "a measured one from the Crystallography Open Database", "space_group": "Pmmn", "origin_choice": 2, "cell": {"a": 3.232, "b": 3.863, "c": 8.36}, "sites": [["Cr", "2a", 0.25, 0.25, 0.102], ["O", "2b", 0.25, 0.75, 0.035], ["Br", "2b", 0.25, 0.75, 0.68]]}}, "values": {"formation_energy_eV_per_atom": -1.709, "energy_above_hull_meV_per_atom": 59, "band_gap_eV": 1.51, "gap_is_direct": false, "least_direct_gap_eV": 1.81, "density_g_per_cm3": 4.71, "volume_Å3_per_atom": 17.4, "magnetic_order": "ferromagnetic", "kind_of_order_is_decided_in_this_method": false, "net_moment_μB_per_formula_unit": 3.0, "dimensions_of_bonding": 2, "is_polar": false, "nearest_neighbours_Å": {"Cr–O": 1.98, "Cr–Br": 2.47}, "neighbours": {"Cr": "4 O (2 at 1.98 and 2 at 2.05 Å) and 2 Br at 2.47 Å [CrO₄Br₂ octahedron, angles 83 to 107°]", "O": "4 Cr (2 at 1.98 and 2 at 2.05 Å)", "Br": "2 Cr at 2.47 Å (83° apart)"}, "shortest_distances_of_other_pairs_Å": {"Cr–Cr": 3.03}, "lowest_mixture_of_other_formulas": [{"formula": "Cr2O3", "space_group": "R-3c", "share_of_atoms": 0.556, "formation_energy_eV_per_atom": -2.386, "structure_is_from": "the Materials Project"}, {"formula": "CrBr3", "space_group": "R-3", "share_of_atoms": 0.444, "formation_energy_eV_per_atom": -0.996, "structure_is_from": "the Materials Project"}], "energy_above_that_mixture_meV_per_atom": 59}, "measured": ["Measured at an unlisted temperature: a = 3.232 Å, b = 3.863 Å and c = 8.360 Å (Comptes Rendus Hebdomadaires des Seances de l'Academie des Sciences, Serie C, Sciences Chimiques 262, 1879, 1966; COD 1534386). The relaxed volume is the same. In the measured cell, the relaxed fractional coordinates put every atom within 0.12 Å of its measured place.", "Measured: volume 17.40 Å³/atom (diffraction)."], "notes_on_the_results": {"notes": ["Through its 4 O and 2 Br, Cr shares edges with 6 Cr, and corners with 2 Cr (Cr–O–Cr 155°).", "The strongest bonds, judged by their lengths, form layers, and the shortest contact between those is Br–Br at 3.84 Å.", "The magnetic order is undecided, since the lowest states are too close to rank with confidence.", "The gap depends on the order: in r²SCAN+U+rVV10 and on the same k-points, another state, with opposed spins and no net moment, has a gap that is 0.16 eV wider.", "Occupations of the d shells' natural orbitals, out of 1 for each spin, with U = 1 eV on Cr: Cr, majority 0.99, 0.98 × 2, 0.37, 0.32 and minority 0.25, 0.23, 0.09 × 2, 0.08.", "The band gap is indirect, from the zone-boundary point k = (0, 0, 0.5) to a point near k = (0.32, 0, 0.5). Both edges of the gap belong to the majority spin. The least direct gap within one spin lies at a point near k = (0.25, 0, 0.5). Here k is in the reciprocal axes of the conventional cell."]}, "run_times": {"relaxation_and_ground_state": ["r²SCAN+U+rVV10 single point, 13 runs: from 6 s (6 atoms, 96 k-points, spin-polarised, light settings) to 10 s (12 atoms, 54 k-points, spin-polarised, light settings) on 4 vCPUs (AMD EPYC), summing to 1.7 min.", "r²SCAN+U+rVV10 single point, 2 runs (24 atoms, spin-polarised, light settings): 9 s (32 k-points) and 10 s (24 k-points) on 16 vCPUs (AMD EPYC).", "r²SCAN+U+rVV10 relaxation, 2 runs (6 atoms, 80 k-points, spin-polarised): 9 s (2 steps) and 20 s (8 steps) on 4 vCPUs (AMD EPYC).", "r²SCAN+U+rVV10 relaxation, 4 runs (spin-polarised): from 7 s (6 atoms, 336 k-points, 2 steps) to 30 s (24 atoms, 112 k-points, 5 steps) on 16 vCPUs (AMD EPYC), summing to 57 s.", "r²SCAN+U+rVV10 single point with band energies (6 atoms, 448 k-points, bands at 128 k-points, spin-polarised): 8 s on 16 vCPUs (AMD EPYC).", "r²SCAN+U+rVV10 single point with band energies (6 atoms, 448 k-points, bands at 18 k-points, spin-polarised): 16 s on 4 vCPUs (AMD EPYC).", "Together these used 32 vCPU-minutes."]}}